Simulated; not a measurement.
{"formula": "LaCuGa3", "space_group": "I-4m2", "property": "Bader charges", "method": {"name": "r²SCAN, with Bader's analysis of the density", "program": "our DFT code", "known_error": "In our tests on over 100 crystals, our DFT code's and VASP's mean charges of an element differed by 0.01 e in the median, and by about 0.3 e at most, in perchlorates, where our DFT code's match a calculation with all the electrons."}, "notes": ["Sites are numbered by element in the order of the structure's list, and are given only where an element's atoms differ by 0.05 e or more.", "A Bader charge is not an oxidation state: in a salt it's usually smaller, and in an alloy it also counts how the atoms share the space.", "Our own script averages the atoms' charges, and gives any maximum of the density on a bond between two like atoms of a non-metal or metalloid to those atoms.", "Electrons between the atoms, as in an electride, count as an atom's unless the density has a maximum there."], "structure": {"cell": {"a": 4.252, "c": 10.526}, "sites": [["La", "2a", 0, 0, 0], ["Cu", "2c", 0, 0.5, 0.25], ["Ga", "2d", 0, 0.5, 0.75], ["Ga", "4e", 0, 0, 0.3802]], "relaxed_in": "r²SCAN", "starting_structure": "a calculated one from the Materials Project"}, "values": {"mean_charges_e": {"La": 1.46, "Cu": -0.37, "Ga": -0.36}, "charges_of_unlike_sites_e": {"Ga1": -0.21, "Ga2": -0.44}, "mean_basin_volumes_Å3": {"La": 22.5, "Cu": 16.6, "Ga": 18.7}}, "ground_state": {"method": "r²SCAN", "program": "our DFT code", "energy_above_hull_meV_per_atom": 20, "magnetic_order": "none"}, "notes_on_the_results": {"notes": ["The remaining notes are on the crystal's structure and ground state.", "The crystal lies 20 meV per atom above another structure of this formula, a measured one (COD 4344611) in space group I4mm."]}, "run_times": {"this_property": ["Our DFT code, r²SCAN single point with Bader charges (5 atoms, 972 k-points): 44 s on 4 vCPUs (Intel Xeon)."]}}